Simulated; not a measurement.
{"formula": "BaCaAuSi3", "space_group": "Fmmm", "property": "Bader charges", "method": {"name": "r²SCAN, with Bader's analysis of the density", "program": "our DFT code", "known_error": "In our tests on over 100 crystals, our DFT code's and VASP's mean charges of an element differed by 0.01 e in the median, and by about 0.3 e at most, in perchlorates, where our DFT code's match a calculation with all the electrons."}, "notes": ["Sites are numbered by element in the order of the structure's list, and are given only where an element's atoms differ by 0.05 e or more.", "A Bader charge is not an oxidation state: in a salt it's usually smaller, and in an alloy it also counts how the atoms share the space.", "Our own script averages the atoms' charges, and gives any maximum of the density on a bond between two like atoms of a non-metal or metalloid to those atoms.", "Electrons between the atoms, as in an electride, count as an atom's unless the density has a maximum there.", "The values leave out spin–orbit coupling."], "values": {"mean_charges_e": {"Ba": 1.21, "Ca": 1.46, "Au": -1.38, "Si": -0.43}, "charges_of_unlike_sites_e": {"Si1": -0.38, "Si2": -0.46}, "mean_basin_volumes_Å3": {"Ba": 25.6, "Ca": 15.5, "Au": 31.3, "Si": 23.8}}, "structure": {"cell": {"a": 8.384, "b": 9.505, "c": 14.447}, "sites": [["Ba", "8h", 0, 0.2487, 0], ["Ca", "8f", 0.25, 0.25, 0.25], ["Au", "8i", 0, 0, 0.33], ["Si", "8i", 0, 0, 0.1645], ["Si", "16n", 0.2461, 0, 0.084]], "relaxed_in": "r²SCAN", "starting_structure": "a calculated one from the Open Quantum Materials Database"}, "ground_state": {"method": "r²SCAN", "program": "our DFT code", "energy_above_hull_meV_per_atom": 33, "magnetic_order": "none"}, "run_times": {"this_property": ["Our DFT code, r²SCAN single point with Bader charges (12 atoms, 360 k-points): 14 s on 16 vCPUs (AMD EPYC)."]}}